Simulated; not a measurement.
{"formula": "V4MnRu", "space_group": "P4/mmm", "property": "magnetic ordering temperature, exchange couplings and magnons", "method": {"name": "r²SCAN linear response, with a classical Monte Carlo", "program": "The DFT code and UppASD 6.0.2"}, "notes": ["The spins are turned slightly, with all the electrons free to relax, and the energy is mapped on E = −Σ J e·e over pairs of unit vectors, so a positive J favours parallel spins.", "The Curie–Weiss temperature is much rougher than an ordering temperature, and can have the wrong sign where couplings compete.", "A coupling's neighbours are the number of such pairs that an atom of its first site has, on average.", "An element's sites are numbered as they come in the structure.", "The remaining notes are on the crystal's structure and ground state.", "r²SCAN can give a metal moments that are too large, or that the real one lacks, and can choose the wrong order."], "caution": "Some of these results are doubtful; see the notes after them.", "structure": {"cell": {"a": 2.956, "c": 8.99}, "sites": [["V", "2g", 0, 0, 0.3306], ["V", "2h", 0.5, 0.5, 0.1639], ["Mn", "1a", 0, 0, 0], ["Ru", "1d", 0.5, 0.5, 0.5]], "relaxed_in": "r²SCAN", "starting_structure": "a calculated one from the Open Quantum Materials Database"}, "values": {"neel_temperature_K": 1370, "mean_field_temperature_K": 2140, "curie_weiss_temperature_K": -3610, "model_keeps_the_order": true, "magnon_bandwidth_meV": 701, "fastest_magnon_speed_km_per_s": 180, "mean_spins_with_what_they_induce_μB": {"V1": 0.22, "V2": 1.34, "Mn": 2.01}, "chief_couplings": [{"pair": "V2–Mn", "distance_Å": 2.56, "neighbours": 4, "spins": "opposed", "J_meV": -109.8}, {"pair": "V2–Mn", "distance_Å": 4.9, "neighbours": 8, "spins": "opposed", "J_meV": -8.9}, {"pair": "V1–V2", "distance_Å": 2.57, "neighbours": 4, "spins": "opposed", "J_meV": -14.3}, {"pair": "V2–V2", "distance_Å": 2.95, "neighbours": 5, "spins": "parallel", "J_meV": -13.2}, {"pair": "V2–V2", "distance_Å": 4.18, "neighbours": 4, "spins": "parallel", "J_meV": -10.9}, {"pair": "V2–V2", "distance_Å": 4.18, "neighbours": 4, "spins": "parallel", "J_meV": -4.1}, {"pair": "V2–V2", "distance_Å": 6.73, "neighbours": 4, "spins": "opposed", "J_meV": -2.4}, {"pair": "V1–V1", "distance_Å": 2.96, "neighbours": 4, "spins": "parallel", "J_meV": -1.8}, {"pair": "Mn–Mn", "distance_Å": 2.96, "neighbours": 4, "spins": "parallel", "J_meV": -33.1}, {"pair": "Mn–Mn", "distance_Å": 4.18, "neighbours": 4, "spins": "parallel", "J_meV": -24.1}, {"pair": "V1–Mn", "distance_Å": 2.97, "neighbours": 1, "spins": "parallel", "J_meV": -6.9}]}, "ground_state": {"method": "r²SCAN", "program": "dft", "energy_above_hull_meV_per_atom": 27, "magnetic_order": "antiferromagnetic"}, "notes_on_the_results": {"notes": ["In this calculation it is a metal.", "All of one atom's couplings add up to: V1 +23.3, V2 +469, Mn +728 meV. In such a sum each counts as positive where it favours this order. The model fades them out between 12 and 24 Å, and each sum is of the faded ones, though the chief couplings are given whole. In the model, parallel spins lie 466 meV per spin above this order, with the structure held.", "In the model this order is stable against every small turn, so no spiral, canting or other order lies lower.", "Couplings that oppose this order cancel 32% of those that favour it. The Monte Carlo's figure is sensitive to errors in that share.", "The magnons are from linear spin-wave theory without anisotropy. The higher magnons would be broadened by the electrons' spin flips.", "The response is on a k-mesh of 867 points, with a smearing of 0.1 eV.", "A metal's distant couplings converge slowly. In our test on 142 metals of up to 16 atoms, by the force theorem, a k-mesh 1.5 times as fine, with the couplings faded out by 36 Å, changed the mean-field temperature by a median 1%. It changed those stiffnesses and magnon speeds that we would give as values by a median 3%, and one in ten by over 14%, and it reversed the order's stability against small turns in 9 of the metals."]}, "run_times": {"this_property": ["r²SCAN single point (12 atoms, 98 k-points, spin-polarised, light settings): 13 s on 4 vCPUs (AMD EPYC).", "r²SCAN single point with exchange couplings (12 atoms, 867 k-points, spin-polarised): 11 min on 16 vCPUs (Intel Xeon).", "UppASD, classical Heisenberg Monte Carlo temperature scan with the model's ground state and spin waves (10 spins and 18,454 couplings per cell, supercells of some thousands of spins): 27 min on 4 vCPUs (Intel Xeon).", "Together these used 4.7 vCPU-hours."]}}